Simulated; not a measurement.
{"material": "amorphous SiO₂/largely crystalline HfO₂ with an oxide layer of 75% B and 25% P", "family": "dipole layers between amorphous silica and largely crystalline hafnia", "design": {"dopant": "P", "codopant": "B", "share": 75}, "added_cations_1e14_per_cm2": {"B": 5.44, "P": 1.81}, "method": "Learned potentials made this structure. NEP89 quenched the two films, and PET-MAD relaxed them, and then, with every mass set to 25 u, melted the middle of the stack at 5000 K, held it at 3200 K for 4.5 ps, cooled it to 1400 K in 9 ps and then to 100 K, and relaxed it. r²SCAN at 500 eV (PAW, Γ point, dipole correction) then relaxed it for up to 12 steps, towards 0.12 eV/Å. Atoms tagged 0 stayed where the potentials put them, and those tagged 2 moved as one body. The undoped stacks' and crystalline oxides' values were calculated beforehand in the DFT code, with the same PAW files. A threshold shift is the vacuum step of a blank, which is the same stack with a layer of HfO₂, less this stack's. In trials with P alone, no chain of bonds joined the silica to the hafnia in 3 of 16 cells. The shift of such a cell is that of two separate faces with the oxide between them, and not of a bonded gate stack.", "check_against_measurements": "This method missed its check: for six elements, differences between mean shifts were 0.32 V off, where 0.25 was allowed and predicting no change gives 0.44. That supports a large change's direction, and not its size. The other quantities are unchecked. No measured shift was compared for B. No measured shift was compared for P.", "limits": "There is no silicon channel, gate metal or fixed charge, and the layer was put at the interface by hand. The potentials have no explicit long-range electrostatics. PET-MAD's energies favour large dipoles more than r²SCAN's do, so it probably exaggerates differences between layers. The slab's free faces can set its gap. The melt's height is fixed by an assumed volume for each oxide, which the added thickness mostly repeats.", "note": "This is one small glass. Its step scatters from glass to glass by 0.6 to 1.2 V, depending on the layer, so only the mean of many is a prediction. A state's shares are as the DFT code divides it among the atoms, and another division would give other shares.", "zero_of_the_shifts": "The blank only adds HfO₂ to HfO₂, which should shift nothing, yet its vacuum step lies 0.26 ± 0.05 V from that of the stack with no layer, for an unknown cause. So the zero of these shifts is unsure by about that much, and those from the blank were mostly more negative than the measured ones.", "threshold_shift_of_all_cells_V": {"mean": -0.31, "standard_error": 0.099, "cells": 124, "mean_from_the_stack_with_no_layer": -0.061}, "r2SCAN": {"vacuum_step_hafnia_less_silica_eV": -1.873, "slab_gap_eV": 4.061, "highest_filled_state_shares": {"O": 0.95, "Si": 0.01, "Hf": 0.02, "P": 0.01, "B": 0.02}, "lowest_empty_state_shares": {"O": 0.37, "Si": 0.0, "Hf": 0.62, "P": 0.0, "B": 0.01}, "threshold_shift_V": 0.875, "largest_force_left_eV_per_angstrom": 0.045, "dopants": {"B": {"effective_coordination_number": 3.05, "oxygen_bond_angstrom": 1.389, "share_of_its_oxygens_on_Si": 0.28, "share_of_its_oxygens_on_Hf": 0.61}, "P": {"effective_coordination_number": 3.95, "oxygen_bond_angstrom": 1.541, "share_of_its_oxygens_on_Si": 0.0, "share_of_its_oxygens_on_Hf": 0.88}}, "Si_O_Si_bridges": 42, "oxygens_on_one_Si": 12, "O_O_bonds": 0}, "structure_from_the_learned_potentials": {"cell_angstrom": [10.5, 10.5, 29.0], "elements": "O O Si Si Si Si O Si O O O Si O O O O O O O O Si Si Si Si O O O O O O O Si O O O O O O Si O Si O O O Si Si Si Si O O Si Si Si O O O Si O O O O O O Si Si Si O O O O O O Hf O O O Hf O Hf O O Hf Hf O Hf O O O O Hf O Hf Hf O O O O O O O O O O O O O O O O Hf O O Hf Hf O Hf O O O O Hf Hf Hf O Hf Hf Hf Hf O O O O O O Hf O O O O Hf Hf O O Hf O P B B O O O O O B O O B O O O B O P O B O", "tags": "0100001111100111010100100100001000100110110110111110111110110001001100001121112222212221222111221122212121111112122221121212122112112221121121211111111111111111111111", "positions_angstrom": [[1.488, 1.186, 6.847], [3.703, 1.621, 9.444], [5.208, 3.607, 6.192], [2.001, 6.512, 8.412], [0.108, 1.765, 7.542], [2.524, 10.424, 6.622], [10.22, 1.58, 11.872], [9.693, 2.827, 12.735], [2.577, 5.467, 11.435], [4.739, 1.13, 11.716], [3.293, 3.309, 11.353], [10.142, 4.735, 7.842], [2.964, 9.984, 8.14], [3.162, 7.144, 19.381], [7.172, 10.489, 10.648], [5.834, 4.104, 13.964], [0.076, 7.246, 5.048], [9.033, 7.508, 13.144], [6.92, 10.474, 6.06], [5.534, 9.291, 12.42], [5.449, 0.636, 6.394], [6.545, 5.991, 6.333], [4.246, 8.696, 13.219], [3.738, 6.014, 6.056], [5.057, 3.62, 7.808], [6.799, 4.262, 9.967], [7.717, 6.801, 5.577], [5.443, 2.107, 5.715], [2.614, 6.814, 5.224], [1.752, 9.341, 5.69], [2.35, 7.343, 9.741], [5.653, 4.68, 8.871], [9.348, 0.839, 7.033], [1.266, 7.563, 7.416], [8.651, 8.295, 10.636], [9.539, 5.99, 7.021], [3.376, 6.123, 7.641], [4.727, 9.626, 10.092], [8.34, 4.49, 10.441], [9.103, 8.836, 6.163], [5.654, 10.336, 11.233], [0.416, 1.899, 9.145], [10.342, 3.314, 7.062], [3.708, 9.542, 18.649], [5.999, 9.109, 15.382], [9.23, 7.217, 5.977], [3.376, 1.759, 11.005], [9.317, 6.712, 14.525], [4.386, 4.972, 9.916], [9.192, 4.318, 9.081], [0.404, 1.036, 10.532], [4.172, 0.146, 9.019], [2.175, 7.025, 11.319], [4.316, 3.38, 15.805], [8.806, 5.89, 11.075], [0.587, 7.288, 11.594], [9.443, 7.262, 11.595], [7.96, 9.428, 8.257], [1.968, 0.887, 11.091], [9.885, 10.352, 10.028], [6.523, 4.466, 5.766], [3.907, 4.44, 5.628], [3.986, 0.092, 5.874], [8.4, 9.68, 9.857], [1.427, 7.761, 5.8], [8.323, 10.082, 6.831], [0.322, 6.214, 14.627], [3.215, 7.838, 12.298], [5.176, 6.732, 5.866], [1.083, 5.178, 8.452], [6.45, 5.825, 7.984], [5.37, 0.556, 8.013], [7.518, 1.243, 19.722], [2.163, 1.439, 18.051], [7.373, 4.091, 22.13], [2.006, 0.436, 20.313], [7.153, 6.475, 16.336], [10.365, 5.232, 18.108], [7.374, 7.872, 23.509], [0.378, 6.626, 21.927], [3.873, 4.097, 22.139], [5.624, 5.208, 22.413], [3.872, 7.875, 23.514], [4.382, 1.392, 17.569], [5.624, 10.464, 22.421], [0.373, 4.096, 22.139], [9.123, 1.326, 23.901], [9.061, 5.264, 20.276], [2.122, 1.331, 23.909], [3.873, 2.627, 23.533], [5.624, 1.328, 23.899], [0.224, 6.228, 19.705], [5.345, 3.225, 17.579], [7.384, 9.893, 15.033], [2.124, 9.024, 23.946], [2.123, 3.776, 23.952], [8.184, 5.466, 14.649], [7.724, 6.143, 18.241], [9.12, 3.772, 23.951], [0.376, 9.35, 22.129], [3.866, 1.378, 21.946], [4.161, 3.12, 19.399], [2.122, 6.581, 23.892], [5.685, 0.461, 20.217], [7.372, 1.374, 21.944], [4.406, 5.169, 17.833], [2.598, 5.651, 16.278], [6.72, 2.045, 16.049], [9.137, 3.172, 16.523], [7.546, 3.54, 14.944], [9.468, 2.358, 19.236], [3.861, 6.626, 21.928], [8.171, 0.73, 16.234], [0.375, 7.874, 23.514], [5.625, 9.019, 23.941], [2.123, 10.469, 22.427], [7.373, 9.346, 22.123], [2.772, 0.684, 15.852], [6.961, 4.416, 16.775], [3.872, 9.351, 22.129], [7.117, 6.977, 19.895], [0.373, 2.626, 23.533], [3.805, 1.039, 19.636], [9.124, 6.576, 23.881], [0.453, 0.909, 19.014], [9.123, 5.207, 22.413], [2.123, 5.214, 22.418], [3.836, 5.146, 19.757], [5.755, 5.477, 20.319], [5.626, 3.773, 23.952], [9.111, 10.355, 20.241], [10.241, 1.153, 16.823], [5.622, 6.579, 23.879], [0.375, 1.378, 21.946], [7.373, 2.624, 23.529], [4.949, 5.796, 15.59], [9.135, 7.926, 19.818], [9.122, 9.017, 23.939], [1.873, 5.156, 20.274], [1.49, 4.666, 14.86], [9.125, 10.463, 22.422], [3.97, 7.491, 17.137], [7.372, 6.62, 21.925], [8.685, 4.137, 18.364], [6.348, 8.207, 16.659], [4.586, 4.482, 14.771], [3.819, 6.06, 16.737], [10.377, 2.486, 16.42], [8.618, 3.487, 11.681], [0.344, 3.756, 13.35], [0.969, 3.122, 16.027], [4.909, 10.273, 15.639], [8.745, 2.268, 13.987], [3.464, 4.587, 10.87], [8.793, 7.492, 15.831], [0.096, 9.454, 18.714], [9.585, 9.194, 19.568], [5.196, 8.051, 14.387], [5.533, 7.947, 19.204], [7.678, 0.253, 18.019], [3.094, 1.184, 17.068], [6.936, 2.982, 18.932], [4.079, 8.084, 18.58], [3.299, 9.822, 13.955], [3.665, 10.425, 15.131], [3.347, 4.659, 13.917]]}, "structure_after_r2SCAN": {"cell_angstrom": [10.5, 10.5, 29.0], "elements": "O O Si Si Si Si O Si O O O Si O O O O O O O O Si Si Si Si O O O O O O O Si O O O O O O Si O Si O O O Si Si Si Si O O Si Si Si O O O Si O O O O O O Si Si Si O O O O O O Hf O O O Hf O Hf O O Hf Hf O Hf O O O O Hf O Hf Hf O O O O O O O O O O O O O O O O Hf O O Hf Hf O Hf O O O O Hf Hf Hf O Hf Hf Hf Hf O O O O O O Hf O O O O Hf Hf O O Hf O P B B O O O O O B O O B O O O B O P O B O", "tags": "0100001111100111010100100100001000100110110110111110111110110001001100001121112222212221222111221122212121111112122221121212122112112221121121211111111111111111111111", "positions_angstrom": [[1.488, 1.186, 6.847], [3.701, 1.599, 9.484], [5.208, 3.607, 6.192], [2.001, 6.512, 8.412], [0.108, 1.765, 7.542], [2.524, 10.424, 6.622], [10.094, 1.331, 11.91], [9.414, 2.561, 12.694], [2.48, 5.333, 11.353], [4.701, 1.006, 11.764], [3.424, 3.264, 11.388], [10.142, 4.735, 7.842], [2.964, 9.984, 8.14], [2.541, 6.712, 19.455], [7.129, 10.324, 10.726], [5.295, 3.803, 14.013], [0.076, 7.246, 5.048], [8.788, 7.217, 13.234], [6.92, 10.474, 6.06], [5.359, 9.113, 12.438], [5.449, 0.636, 6.394], [6.545, 5.991, 6.333], [4.037, 8.538, 13.189], [3.738, 6.014, 6.056], [5.057, 3.62, 7.808], [6.76, 4.142, 9.916], [7.717, 6.801, 5.577], [5.443, 2.107, 5.715], [2.614, 6.814, 5.224], [1.752, 9.341, 5.69], [2.211, 7.317, 9.78], [5.653, 4.68, 8.871], [9.348, 0.839, 7.033], [1.266, 7.563, 7.416], [8.614, 8.192, 10.695], [9.539, 5.99, 7.021], [3.376, 6.123, 7.641], [4.693, 9.579, 10.068], [8.283, 4.372, 10.391], [9.103, 8.836, 6.163], [5.589, 10.19, 11.279], [0.347, 1.845, 9.169], [10.342, 3.314, 7.062], [3.07, 9.116, 18.751], [5.522, 8.702, 15.534], [9.23, 7.217, 5.977], [3.372, 1.71, 11.046], [8.836, 6.33, 14.596], [4.386, 4.982, 9.92], [9.18, 4.336, 9.065], [0.347, 0.947, 10.539], [4.172, 0.146, 9.019], [2.001, 6.869, 11.318], [3.764, 3.023, 15.824], [8.598, 5.746, 11.144], [0.419, 7.055, 11.673], [9.274, 7.088, 11.68], [7.96, 9.428, 8.257], [1.918, 0.911, 11.114], [9.874, 10.228, 10.005], [6.523, 4.466, 5.766], [3.907, 4.44, 5.628], [3.986, 0.092, 5.874], [8.374, 9.575, 9.883], [1.427, 7.761, 5.8], [8.323, 10.082, 6.831], [-0.192, 5.79, 14.846], [3.005, 7.698, 12.288], [5.176, 6.732, 5.866], [1.083, 5.178, 8.452], [6.45, 5.825, 7.984], [5.37, 0.556, 8.013], [6.784, 0.784, 19.819], [1.526, 0.897, 18.099], [6.604, 3.57, 22.224], [1.28, -0.027, 20.385], [6.62, 6.033, 16.38], [9.672, 4.743, 18.199], [6.605, 7.351, 23.603], [-0.39, 6.104, 22.022], [3.105, 3.576, 22.234], [4.855, 4.687, 22.507], [3.103, 7.354, 23.609], [3.749, 1.016, 17.637], [4.855, 9.943, 22.516], [-0.395, 3.575, 22.233], [8.354, 0.805, 23.996], [8.302, 4.754, 20.361], [1.354, 0.81, 24.003], [3.104, 2.106, 23.627], [4.855, 0.807, 23.994], [-0.551, 5.747, 19.814], [4.701, 2.828, 17.634], [6.893, 9.49, 15.18], [1.355, 8.502, 24.04], [1.354, 3.255, 24.046], [7.688, 5.082, 14.644], [7.047, 5.655, 18.32], [8.351, 3.25, 24.045], [-0.393, 8.829, 22.224], [3.097, 0.857, 22.04], [3.439, 2.692, 19.456], [1.353, 6.06, 23.987], [4.954, 0.027, 20.303], [6.603, 0.852, 22.038], [3.856, 4.763, 17.931], [2.065, 5.25, 16.422], [6.173, 1.628, 15.958], [8.546, 2.645, 16.533], [7.023, 3.13, 14.893], [8.779, 1.864, 19.282], [3.093, 6.105, 22.023], [7.589, 0.35, 16.382], [-0.394, 7.352, 23.608], [4.857, 8.498, 24.035], [1.355, 9.948, 22.521], [6.605, 8.825, 22.217], [2.265, 0.29, 15.858], [6.425, 3.954, 16.781], [3.103, 8.83, 22.224], [6.409, 6.426, 19.985], [-0.396, 2.105, 23.628], [3.09, 0.597, 19.71], [8.356, 6.055, 23.975], [-0.227, 0.417, 19.054], [8.355, 4.686, 22.507], [1.354, 4.692, 22.512], [3.098, 4.696, 19.819], [5.005, 4.987, 20.419], [4.858, 3.252, 24.046], [8.325, 9.851, 20.34], [9.678, 0.684, 16.912], [4.853, 6.058, 23.974], [-0.394, 0.857, 22.041], [6.604, 2.103, 23.624], [4.41, 5.444, 15.688], [8.418, 7.43, 19.942], [8.353, 8.496, 24.033], [1.134, 4.715, 20.36], [0.986, 4.265, 15.018], [8.356, 9.942, 22.516], [3.42, 7.095, 17.238], [6.603, 6.099, 22.02], [8.01, 3.637, 18.378], [5.819, 7.74, 16.776], [4.045, 4.156, 14.82], [3.293, 5.672, 16.844], [9.822, 2.018, 16.487], [8.558, 3.254, 11.501], [0.017, 3.46, 13.418], [0.411, 2.678, 16.141], [4.384, 9.788, 15.89], [8.301, 2.07, 13.815], [3.471, 4.529, 10.85], [8.245, 7.077, 15.899], [-0.654, 8.973, 18.817], [8.838, 8.71, 19.679], [4.841, 7.753, 14.374], [4.904, 7.528, 19.333], [6.955, -0.161, 18.105], [2.485, 0.74, 17.118], [6.252, 2.53, 18.986], [3.466, 7.666, 18.684], [3.103, 9.692, 13.901], [3.259, 10.098, 15.197], [2.806, 4.372, 13.986]]}, "run_times": ["melt and quench of 2 cells with the learned potential PET-MAD, 64 runs (166 atoms): 1,981 to 5,864 s each on 4 vCPUs (AMD EPYC, Intel Xeon).", "r²SCAN relaxation, 127 runs (166 atoms): 99 to 917 s each on 16 vCPUs (AMD EPYC, Intel Xeon).", "HSE06 single point, 4 runs (166 atoms): 399 to 1,049 s each on 16 vCPUs (AMD EPYC, Intel Xeon)."]}